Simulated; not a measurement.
{"material": "amorphous La₀.₇Ga₀.₃O₁.₅ on GaAs", "family": "amorphous insulators on silicon, germanium and other cubic channels", "design": {"channel": "GaAs", "host": "La", "guest": "Ga", "share": 0.3, "nitrogen": 0}, "what": "one cell of amorphous La₀.₇Ga₀.₃O₁.₅", "formula": "Ga12La28O60", "method": "Quenched from the melt with the learned potential PET-MAD, which also gave the vibrations, and relaxed with its cell in r²SCAN (our DFT code). The gap with vibrations is from one snapshot, so its difference from the gap at rest is noisy. A gap is at Γ. It passes over one filled level for every 20 anions, and up to as many empty ones that are spread over fewer than ten atoms. The optical permittivity is from r²SCAN in VASP.", "check_against_measurements": {"summary": "This method failed its check, against internal photoemission from one group on 12 channels and photoemission from seven groups on silicon. Between channels, a change in the insulator's conduction edge over the channel's valence edge was 0.68 eV off (root mean square), where 0.5 was allowed and predicting no change gives 0.70. A change of insulator was 0.69 eV off for electrons, against 0.64, and 0.87 for holes, against 0.92. Without silica, both were about twice as far off as predicting no change. Against internal photoemission, the conduction edges of insulators other than silica lay 0.5 eV too low on silicon, on average, and 0.5 eV too high on germanium. Barriers for holes were 0.7 eV too high on average, and Al₂O₃'s and HfO₂'s on silicon 0.9 to 2.3 eV too high. Nine of the alloy channels weren't compared, SiGe among them. The channel's gap, which the barrier for electrons subtracts, is unchecked, as are the density, the permittivity and the bonds.", "properties": {}}, "caveats": ["By our own rule, a cell is partly crystallised if its cations' strongest Bragg peak is over half a perfect crystal's. Glassy ones have 0.15 to 0.4 of it, and some lie between.", "The hybrid's gaps of these glasses can miss those of real films by about 2 eV either way. Silica's is 9.9 eV against a measured 8.9 (Afanas'ev and Stesmans, 2000)."], "quench_ps": 13.8, "partly_crystallised": false, "density_g_cm3": 5.747, "optical_permittivity_zz": 3.929, "gap_ev": {"r2scan": 3.633, "hse06": 4.632, "dielectric_dependent_pbe0": 5.406, "dielectric_dependent_pbe0_with_vibrations": 5.266}, "cations": {"Ga": {"anions_around": 4.0, "median_bond_angstrom": 1.847}, "La": {"anions_around": 6.607, "median_bond_angstrom": 2.481}}, "largest_force_left_ev_angstrom": 0.034, "structure_from_learned_potential": {"lattice_angstrom": [[11.783, 0.0, 0.0], [0.0, 11.783, 0.0], [0.0, 0.0, 11.783]], "sites_fractional": [["O", 0.915, 0.1078, 0.0077], ["La", 0.4301, 0.7613, 0.0806], ["O", 0.1783, 0.4542, 0.216], ["O", 0.15, 0.8975, 0.4496], ["La", 0.1939, 0.2835, 0.5748], ["La", 0.734, 0.2798, 0.9685], ["O", 0.5617, 0.8719, 0.1827], ["La", 0.6474, 0.6032, 0.2297], ["O", 0.8248, 0.519, 0.3622], ["O", 0.1258, 0.4831, 0.6409], ["Ga", 0.8764, 0.5653, 0.0438], ["O", 0.7843, 0.8536, 0.564], ["La", 0.2737, 0.5846, 0.3464], ["O", 0.4226, 0.5755, 0.1798], ["O", 0.3622, 0.0931, 0.9117], ["Ga", 0.4407, 0.4737, 0.0574], ["Ga", 0.7038, 0.4965, 0.6701], ["La", 0.2845, 0.5646, 0.7557], ["O", 0.6967, 0.2084, 0.1673], ["La", 0.4485, 0.0489, 0.523], ["O", 0.3191, 0.0891, 0.1753], ["O", 0.276, 0.8884, 0.0502], ["La", 0.9883, 0.4523, 0.2666], ["Ga", 0.7508, 0.4019, 0.4281], ["O", 0.1563, 0.4553, 0.8983], ["O", 0.2772, 0.3936, 0.4221], ["O", 0.1415, 0.0633, 0.9552], ["O", 0.4535, 0.5566, 0.4346], ["O", 0.847, 0.2701, 0.8018], ["La", 0.255, 0.8863, 0.8304], ["La", 0.9818, 0.4293, 0.7829], ["O", 0.6085, 0.0147, 0.6569], ["Ga", 0.7344, 0.924, 0.6905], ["O", 0.8192, 0.2709, 0.4707], ["O", 0.3259, 0.9246, 0.6499], ["O", 0.5835, 0.4084, 0.0709], ["O", 0.5964, 0.2176, 0.8303], ["O", 0.4536, 0.8349, 0.892], ["O", 0.885, 0.0529, 0.401], ["La", 0.1963, 0.5656, 0.0504], ["La", 0.5757, 0.6692, 0.8365], ["Ga", 0.9507, 0.1898, 0.4441], ["Ga", 0.511, 0.3223, 0.7479], ["O", 0.2444, 0.6816, 0.5533], ["O", 0.9101, 0.802, 0.3853], ["O", 0.6528, 0.4108, 0.5491], ["La", 0.8363, 0.6604, 0.5081], ["O", 0.6344, 0.4111, 0.3201], ["La", 0.9882, 0.1124, 0.8], ["La", 0.9821, 0.9317, 0.5427], ["O", 0.6716, 0.6475, 0.6462], ["O", 0.0619, 0.9281, 0.7494], ["O", 0.3583, 0.359, 0.7476], ["O", 0.8562, 0.4899, 0.6441], ["O", 0.113, 0.2598, 0.7663], ["O", 0.6628, 0.7138, 0.3879], ["O", 0.0593, 0.9811, 0.1867], ["La", 0.9801, 0.7792, 0.2115], ["Ga", 0.0226, 0.9913, 0.034], ["O", 0.581, 0.0477, 0.3777], ["O", 0.0214, 0.2523, 0.3166], ["O", 0.8483, 0.4152, 0.0796], ["Ga", 0.2666, 0.8377, 0.5338], ["O", 0.8397, 0.0438, 0.6888], ["O", 0.016, 0.5927, 0.117], ["La", 0.7219, 0.2008, 0.6471], ["O", 0.0655, 0.5771, 0.4065], ["Ga", 0.2795, 0.0412, 0.0335], ["La", 0.2378, 0.9176, 0.2735], ["O", 0.3852, 0.855, 0.4278], ["La", 0.7235, 0.9055, 0.37], ["O", 0.3125, 0.1714, 0.4579], ["O", 0.4639, 0.267, 0.2634], ["O", 0.3965, 0.573, 0.9414], ["La", 0.9783, 0.7571, 0.8202], ["O", 0.7126, 0.8513, 0.8266], ["O", 0.6088, 0.4455, 0.7835], ["La", 0.5111, 0.7057, 0.5274], ["O", 0.328, 0.3633, 0.0626], ["La", 0.4743, 0.362, 0.4528], ["O", 0.8108, 0.678, 0.1385], ["O", 0.6081, 0.6898, 0.0323], ["O", 0.9573, 0.8543, 0.9979], ["O", 0.6345, 0.0359, 0.0114], ["O", 0.1704, 0.7089, 0.8531], ["La", 0.5367, 0.0153, 0.8514], ["La", 0.5362, 0.067, 0.1876], ["La", 0.7298, 0.857, 0.0379], ["Ga", 0.5958, 0.3219, 0.2012], ["O", 0.0002, 0.716, 0.6198], ["Ga", 0.099, 0.6131, 0.5538], ["O", 0.4374, 0.6628, 0.7034], ["O", 0.8133, 0.9363, 0.1974], ["O", 0.0383, 0.1582, 0.5662], ["O", 0.5169, 0.2376, 0.6112], ["La", 0.2555, 0.2782, 0.8997], ["La", 0.883, 0.1181, 0.2071], ["O", 0.2049, 0.7346, 0.2217], ["La", 0.2643, 0.276, 0.256], ["O", 0.8924, 0.5873, 0.8911]]}, "structure_after_r2scan": {"lattice_angstrom": [[11.892, 0.134, -0.044], [0.134, 11.742, 0.1], [-0.044, 0.1, 11.768]], "sites_fractional": [["O", 0.9107, 0.1137, 0.0082], ["La", 0.4332, 0.7604, 0.0798], ["O", 0.1794, 0.4521, 0.2204], ["O", 0.147, 0.9015, 0.4485], ["La", 0.1941, 0.2835, 0.575], ["La", 0.7426, 0.2713, 0.9707], ["O", 0.563, 0.8712, 0.1789], ["La", 0.653, 0.6016, 0.2274], ["O", 0.8262, 0.5158, 0.3636], ["O", 0.1261, 0.4839, 0.6415], ["Ga", 0.8793, 0.5636, 0.0419], ["O", 0.7827, 0.8526, 0.5647], ["La", 0.271, 0.5852, 0.349], ["O", 0.4204, 0.575, 0.1792], ["O", 0.3584, 0.0907, 0.9087], ["Ga", 0.4434, 0.4739, 0.0577], ["Ga", 0.701, 0.4956, 0.67], ["La", 0.2866, 0.5649, 0.7553], ["O", 0.6986, 0.2039, 0.1714], ["La", 0.4468, 0.0496, 0.5208], ["O", 0.3156, 0.092, 0.1701], ["O", 0.2777, 0.8874, 0.0519], ["La", 0.9911, 0.4527, 0.2685], ["Ga", 0.7529, 0.3994, 0.4295], ["O", 0.1545, 0.4578, 0.8988], ["O", 0.2807, 0.3956, 0.4291], ["O", 0.1369, 0.0645, 0.9552], ["O", 0.4524, 0.559, 0.4376], ["O", 0.8499, 0.2702, 0.7993], ["La", 0.2605, 0.8838, 0.8262], ["La", 0.9824, 0.4311, 0.7819], ["O", 0.6073, 0.016, 0.654], ["Ga", 0.7329, 0.9235, 0.6902], ["O", 0.8192, 0.2657, 0.4736], ["O", 0.3254, 0.9277, 0.6443], ["O", 0.5848, 0.4061, 0.0713], ["O", 0.6028, 0.2194, 0.8292], ["O", 0.4544, 0.8388, 0.8921], ["O", 0.8879, 0.0511, 0.4043], ["La", 0.1985, 0.5646, 0.0509], ["La", 0.573, 0.6711, 0.8348], ["Ga", 0.9524, 0.1871, 0.4482], ["Ga", 0.5118, 0.3244, 0.7486], ["O", 0.2393, 0.6838, 0.5536], ["O", 0.9097, 0.7987, 0.3864], ["O", 0.655, 0.4075, 0.5501], ["La", 0.8338, 0.6584, 0.5102], ["O", 0.6379, 0.4099, 0.32], ["La", 0.9935, 0.1133, 0.7931], ["La", 0.981, 0.9251, 0.5441], ["O", 0.6684, 0.6479, 0.6447], ["O", 0.067, 0.9256, 0.7471], ["O", 0.3603, 0.3609, 0.7535], ["O", 0.8522, 0.4884, 0.6435], ["O", 0.1163, 0.2617, 0.7665], ["O", 0.6633, 0.7129, 0.3858], ["O", 0.0565, 0.9811, 0.185], ["La", 0.9805, 0.7777, 0.2125], ["Ga", 0.0183, 0.9948, 0.0324], ["O", 0.5739, 0.0402, 0.3756], ["O", 0.0217, 0.253, 0.3221], ["O", 0.8503, 0.4135, 0.077], ["Ga", 0.2648, 0.8395, 0.5318], ["O", 0.8385, 0.04, 0.6929], ["O", 0.0177, 0.5912, 0.1142], ["La", 0.7225, 0.2013, 0.6495], ["O", 0.0646, 0.5776, 0.407], ["Ga", 0.2756, 0.04, 0.0303], ["La", 0.2353, 0.9186, 0.2719], ["O", 0.38, 0.8522, 0.424], ["La", 0.7239, 0.9046, 0.3689], ["O", 0.3071, 0.1688, 0.452], ["O", 0.4674, 0.2667, 0.2651], ["O", 0.3988, 0.5758, 0.9405], ["La", 0.9855, 0.758, 0.8251], ["O", 0.7044, 0.853, 0.8268], ["O", 0.6033, 0.4494, 0.781], ["La", 0.5108, 0.7087, 0.5243], ["O", 0.3294, 0.3683, 0.062], ["La", 0.478, 0.365, 0.4519], ["O", 0.8135, 0.6751, 0.1383], ["O", 0.6106, 0.6871, 0.0313], ["O", 0.9546, 0.859, 0.996], ["O", 0.6318, 0.0383, 0.0093], ["O", 0.1753, 0.7089, 0.8558], ["La", 0.5358, 0.0195, 0.8483], ["La", 0.5343, 0.0665, 0.1838], ["La", 0.7282, 0.8574, 0.037], ["Ga", 0.5988, 0.3198, 0.203], ["O", 0.997, 0.7136, 0.6224], ["Ga", 0.0976, 0.615, 0.5536], ["O", 0.432, 0.6727, 0.7023], ["O", 0.8128, 0.937, 0.1973], ["O", 0.0386, 0.1573, 0.5728], ["O", 0.5117, 0.2397, 0.6124], ["La", 0.2567, 0.2813, 0.9022], ["La", 0.8856, 0.1166, 0.2114], ["O", 0.1984, 0.736, 0.2244], ["La", 0.2687, 0.2741, 0.2616], ["O", 0.8952, 0.5892, 0.8894]]}, "run_times": ["r²SCAN and HSE06 on the channel's crystal in our DFT code (8 atoms): 46 s on 16 vCPUs (Intel Xeon).", "melt, quench and vibrations of the glass with PET-MAD, 6 runs (100 atoms): 1,603 to 2,159 s each on 4 vCPUs (AMD EPYC).", "r²SCAN relaxation of the glass in our DFT code, 6 runs (100 atoms): 119 to 457 s each on 16 vCPUs (AMD EPYC, Intel Xeon).", "levels of the glass in our DFT code, once with HSE06 and twice with dielectric-dependent PBE0, 6 runs (100 atoms): 349 to 1,596 s each on 16 vCPUs (AMD EPYC, Intel Xeon).", "melt and quench of the insulator on the channel with PET-MAD, 10 runs (225 atoms): 536 to 1,262 s each on 16 vCPUs (AMD EPYC, Intel Xeon).", "r²SCAN relaxation of the stack in our DFT code, 10 runs (225 atoms): 290 to 1,063 s each on 16 vCPUs (AMD EPYC, Intel Xeon)."]}